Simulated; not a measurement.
{"formula": "RbNaYF5", "space_group": "C2/c", "property": "relaxed structure and formation energy", "method": {"name": "r²SCAN", "program": "dft", "known_error": "On oxides and halides in our tests, it missed measured formation enthalpies by 0.07 eV per atom and volumes by 1% on average. Its competing phases and elements may have used any of our builds. Put on one zero, their energies agreed within 0.13 meV per atom in nine of ten, but about one magnetic run in fifty ended in another state."}, "notes": ["A learned potential took the relaxation's first steps, and DFT finished it. No distortion of lower symmetry was looked for, except any that an order of spins or orbitals brings, so the crystal may be unstable against one.", "The hull is built from a list of measured and predicted phases of these elements, in the same method. Most of those were relaxed by a learned potential and then loosely by DFT, which in a few left the potential's cell as it was.", "In our tests the cohesive energies of 22 transition metals missed by 0.4 eV per atom on average, and a compound carries its elements' errors in proportion.", "A label such as F1 counts that element's sites, in the structure's order.", "The formation energy is relative to bcc Rb, bcc Na, hcp Y (ferromagnetic in r²SCAN, unlike the real metal; the moments lower that metal by about 40 meV per Y atom) and F₂ molecules.", "Our list of phases has no other structure of this formula, so none was compared.", "The gap of a halide in r²SCAN is typically 25 to 35% too narrow, by our tests."], "values": {"formation_energy_eV_per_atom": -3.673, "energy_above_hull_meV_per_atom": 74, "cohesive_energy_eV_per_atom": 4.96, "band_gap_eV": 7.1, "gap_is_direct": true, "least_direct_gap_eV": 7.1, "density_g_per_cm3": 3.11, "volume_Å3_per_atom": 19.54, "magnetic_order": "none", "dimensions_of_bonding": 3, "is_polar": false, "nearest_neighbours_Å": {"Y–F": 2.16, "Na–F": 2.17, "Rb–F": 2.86}, "neighbours": {"Rb": "7 F (2 at 2.86, 3 at 2.88 and 2 at 3.09 Å)", "Na": "4 F (2 at 2.17 and 2 at 2.19 Å) [NaF₄ tetrahedron, angles 100 to 119°]", "Y": "6 F (2 at 2.16, 2 at 2.17 and 2 at 2.20 Å) [YF₆ octahedron, angles 87 to 93°]", "F1": "2 Y at 2.20 Å (144° apart) and 1 Rb at 2.88 Å", "F2": "1 Y at 2.17 Å, 1 Na at 2.19 Å and 2 Rb at 2.88 and 3.09 Å", "F3": "1 Y at 2.16 Å, 1 Na at 2.17 Å and 1 Rb at 2.86 Å"}, "shortest_distances_of_other_pairs_Å": {"Rb–Na": 3.73, "Na–Y": 3.96, "Rb–Y": 3.99}, "lowest_mixture_of_other_formulas": [{"formula": "Rb2YF5", "space_group": "Pnma", "share_of_atoms": 0.5, "formation_energy_eV_per_atom": -3.746, "structure_is_by_analogy": true}, {"formula": "NaYF4", "space_group": "P3", "share_of_atoms": 0.375, "formation_energy_eV_per_atom": -4.011, "structure_is_from": "the Materials Project"}, {"formula": "NaF", "space_group": "Fm-3m", "share_of_atoms": 0.125, "formation_energy_eV_per_atom": -2.951, "structure_is_from": "the Materials Project"}], "energy_above_that_mixture_meV_per_atom": 74}, "structure": {"cell": {"a": 7.573, "b": 10.644, "c": 8.369, "beta": 112.04}, "sites": [["Rb", "4e", 0, 0.3335, 0.25], ["Na", "4e", 0, 0.6836, 0.25], ["Y", "4a", 0, 0, 0], ["F", "4e", 0, 0.0632, 0.25], ["F", "8f", 0.0921, 0.1885, 0.592], ["F", "8f", 0.2044, 0.4475, 0.9204]], "relaxed_in": "r²SCAN", "before_relaxation": {"source": "a calculated one from the Alexandria database", "space_group": "C2/c", "cell": {"a": 7.692, "b": 10.788, "c": 8.497, "beta": 112.12}, "sites": [["Rb", "4e", 0, 0.3332, 0.25], ["Na", "4e", 0, 0.6823, 0.25], ["Y", "4a", 0, 0, 0], ["F", "4e", 0, 0.0613, 0.25], ["F", "8f", 0.0893, 0.1889, 0.5906], ["F", "8f", 0.2056, 0.4488, 0.9186]]}}, "notes_on_the_results": {"notes": ["Through its 4 F, Na shares corners with 4 Y. Through its 6 F, Y shares corners with 4 Na and 2 Y (Y–F–Y 144°). That count leaves out Rb.", "No moments survive from a start with parallel spins.", "The band gap is direct, at Γ."]}, "run_times": {"relaxation_and_ground_state": ["The learned potential PET-MAD, first guess at the structure, which DFT may not use (16 atoms): 17 s on 4 vCPUs (AMD EPYC).", "r²SCAN single point (16 atoms, 30 k-points, spin-polarised): 17 s on 4 vCPUs (Intel Xeon).", "r²SCAN single point (16 atoms, 144 k-points): 11 s on 16 vCPUs (Intel Xeon).", "r²SCAN relaxation (16 atoms, 30 k-points, 6 steps): 13 s on 16 vCPUs (Intel Xeon).", "r²SCAN single point with band energies (16 atoms, 30 k-points, bands at 75 k-points): 8 s on 16 vCPUs (AMD EPYC).", "r²SCAN single point with band energies (16 atoms, 30 k-points, bands at 20 k-points): 15 s on 4 vCPUs (Intel Xeon).", "Together these used 12 vCPU-minutes."]}}